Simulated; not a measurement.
{"formula": "BaCoIrP2", "space_group": "I-4m2", "property": "electric field gradients and quadrupole couplings", "method": {"name": "r²SCAN", "program": "dft", "known_error": "These runs use's own PAW data, which differ from the ground state's."}, "notes": ["The gradients are for atoms at rest. Vzz is the tensor's principal value of largest size. A coupling is the size of eQVzz/h, for the isotope's tabulated quadrupole moment Q (Stone, IAEA, INDC(NDS)-0833, 2021).", "Spin–orbit coupling is left out, which can move the gradients at and beside Ir. In our tests it moved some heavy elements' by next to nothing, and Bi's in Bi₂Se₃ by over half.", "The remaining notes are on the crystal's structure and ground state.", "r²SCAN puts the magnetic metals Cr, Fe and Co too low in energy beside many of their compounds, so one that has been made can seem unstable, most of all where that element is among its competing phases."], "caution": "Some of these results are doubtful; see the notes after them.", "structure": {"cell": {"a": 3.828, "c": 12.844}, "sites": [["Ba", "2a", 0, 0, 0], ["Co", "2c", 0, 0.5, 0.25], ["Ir", "2d", 0, 0.5, 0.75], ["P", "4e", 0, 0, 0.348]], "relaxed_in": "r²SCAN", "starting_structure": "a calculated one from the Alexandria database"}, "values": {"sites": {"Ba": {"Vzz_1e21_V_per_m2": -9.69, "asymmetry": 0.0, "isotope": "137Ba", "quadrupole_coupling_size_MHz": 55.3, "highest_NQR_line_MHz": 27.6}, "Co": {"Vzz_1e21_V_per_m2": -3.91, "asymmetry": 0.0, "isotope": "59Co", "quadrupole_coupling_size_MHz": 39.8, "highest_NQR_line_MHz": 8.52}, "Ir": {"Vzz_1e21_V_per_m2": 4.36, "asymmetry": 0.0, "Vzz_axis": "along c", "isotope": "191Ir", "quadrupole_coupling_size_MHz": 86.0, "highest_NQR_line_MHz": 43.0}, "P": {"Vzz_1e21_V_per_m2": -2.41, "asymmetry": 0.39}}}, "ground_state": {"method": "r²SCAN", "program": "dft", "energy_above_hull_meV_per_atom": 28, "magnetic_order": "none"}, "notes_on_the_results": {"notes": ["By Löwdin's projections in the DFT code, Ir's d orbitals hold 8.03 electrons, and dxy + dx²−y² − (dxz + dyz)/2 − dz² is −0.14, with z along the axis of Vzz. These counts move charge from anions to cations, so they compare only between sites with like neighbours, and to about 0.03 electron. A positive imbalance makes Vzz more positive, but uneven p orbitals, which aren't counted, often outweigh it.", "The gradient at Ir is less sure than the known error says.", "At Ba, Co and P, a coarser mesh of k-points may change the gradient by up to a quarter, or by 0.04 × 10²¹ V/m² where it is small."]}, "run_times": {"this_property": ["r²SCAN single point with electric field gradients (5 atoms, 3,969 k-points): 54 s on 4 vCPUs (Intel Xeon).", "r²SCAN single point with electric field gradients on a coarser k-mesh as a check (5 atoms, 1,944 k-points): 34 s on 4 vCPUs (Intel Xeon).", "r²SCAN single point (5 atoms, 972 k-points): 18 s on 4 vCPUs (AMD EPYC).", "Together these used 7.1 vCPU-minutes."]}}